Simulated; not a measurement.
{"formula": "TiF2", "space_group": "Pc", "property": "refractive index and optical absorption", "method": {"name": "r²SCAN+U+rVV10 by independent particles, moved to HSE06's gap, without excitons, local fields, phonons or spin–orbit coupling", "program": "dft", "known_error": "We have no test on magnets, and in our tests on 54 other crystals with direct gaps over 1.2 eV, it missed the refractive index measured below the gap by 3% on average."}, "notes": ["Those differ slightly, which adds to the error of any difference between the runs, and can by itself fail a check.", "In a magnet one shift for all transitions is crude, and those within an ion's own shell, which colour many such crystals, are missing. Local fields would lower the index and the absorption most for light polarised perpendicular to its layers. In our tests on four layered semiconductors, that index less the one within the layers was 0.2 to 0.6 too high, so a large birefringence may be half the real one, and a small one many times too small or of the wrong sign.", "HSE06 can hold up moments and open a false gap in a compound that is really a metal, as many with one d electron or a mixed valence are.", "The onsets share the error of HSE06's gap. In our tests on 44 magnetic insulators of 3d metals, HSE06 missed the measured gap, mostly an edge of absorption, by 0.7 eV on average, and was usually too wide.", "The remaining notes are on the crystal's structure and ground state.", "A non-collinear magnetic order, of which none was calculated, may be lower.", "In our tests on five chlorides and bromides, the gap in r²SCAN with a U was up to 1.5 eV too narrow. We have tested no fluoride, whose gap may be several eV too narrow.", "r²SCAN+U+rVV10 can choose the wrong magnetic order, or give one to a crystal that really has none.", "A U can give moments to a compound with one d electron that really has none, as it does the metal SrVO₃, and VO₂, whose ions really pair.", "With a U, an order of the d orbitals can distort a crystal far more than it really does."], "structure": {"cell": {"a": 5.113, "b": 2.926, "c": 5.139, "beta": 109.3}, "sites": [["Ti", "2a", 0, 0.2419, 0], ["F", "2a", 0.2583, 0.2567, 0.4123], ["F", "2a", 0.7415, 0.2567, 0.2424]], "relaxed_in": "r²SCAN+U+rVV10 (U = 1.4 eV on Ti)", "starting_structure": "a calculated one from the Open Quantum Materials Database"}, "values": {"refractive_index_at_long_wavelengths": 2.27, "electronic_permittivity": 5.38, "refractive_index_at_589_nm": 2.88, "refractive_index_at_589_nm_by_polarisation": {"perpendicular to the bc plane": 1.6, "along c": 3.68, "along b": 3.35}, "birefringence_at_long_wavelengths": 1.179, "birefringence_at_589_nm": 2.079, "abbe_number": null, "onset_of_direct_absorption_at_1_per_μm_eV": 1.83, "onset_above_band_gap_eV": 0.01, "onset_of_direct_absorption_at_10_per_μm_eV": 1.89, "direct_absorption_at_589_nm_per_μm": 13, "efficiency_of_an_ideal_solar_cell_0.5_μm_thick_by_direct_absorption_percent": 26.4}, "ground_state": {"method": "r²SCAN+U+rVV10", "program": "dft", "energy_above_hull_meV_per_atom": 348, "magnetic_order": "antiferromagnetic"}, "notes_on_the_results": {"notes": ["Every transition is moved up by 0.62 eV, which makes the least direct gap 1.83 eV, as in HSE06. That is also its band gap.", "The transition across r²SCAN+U+rVV10's least direct gap is weak: its Kane energy 2|p|²/m is 0.47 eV, as a mean over polarisations. No transition at that point up to 3.0 eV higher has a mean Kane energy of 1 eV. But absorption is strong just above that gap, so the transition across the least direct gap doesn't describe the edge.", "Some polarisation reaches 1 per μm at 1.83 eV, and at 3.65 eV all of them do, a spread of 1.82 eV. The first polarisation lies along c and the last perpendicular to the bc plane, 90° apart.", "Up to 9 eV, the mean ε₂, smoothed by 0.1 eV, has peaks of 5.9 at 2.2 eV, 6.6 at 2.8 eV, 8.5 at 3.4 eV and 4.2 at 5.2 eV.", "Light of 589 nm lies above the direct gap, so the index there is the real part of a complex one, which we haven't tested and which can change fast with the wavelength. The mean index doesn't rise from 656 nm to 486, where it is 3.03 and 2.42, so it has no Abbe number.", "The mean indices, the absorption, its onsets and the efficiency are from n and k averaged over the three principal polarisations, whose permittivities are the eigenvalues of the complex tensor. The electronic permittivity is the mean of those eigenvalues in the static limit, and so needn't be the mean index squared. At 589 nm the three polarisations have indices of 1.60, 3.35 and 3.68, and coefficients 4πk/λ of 0.02, 0.36 and 39 per μm. The onsets that are given for single polarisations are for linear ones, which needn't be these. Where the polarisations differ much, a real film or powder can be far from their mean, depending on its grains' size and orientation.", "Sunlight (AM1.5G) offers 18.9 mA/cm² above the band gap of 1.83 eV, of which a film 500 nm thick on a mirror, with no reflection at its front, absorbs 18.8. With only the radiative loss of a perfect absorber with that gap, a film's efficiency would be 26.4%.", "The remaining notes are on the crystal's structure and ground state.", "The crystal's structure is within 0.1 Å of space group R3m.", "The crystal's relaxation began in space group R3m with 3 atoms in the primitive cell, and didn't keep that symmetry.", "The crystal lies 348 meV per atom above another structure of this formula, one from the Materials Project in space group Fm-3m."]}, "run_times": {"this_property": ["HSE06 single point with band energies (12 atoms, 48 k-points, bands at 4 k-points, spin-polarised): 2.4 min on 16 vCPUs (Intel Xeon).", "PBEsol+U single point (12 atoms, 20 k-points, spin-polarised): 8 s on 4 vCPUs (Intel Xeon).", "PBEsol+U single point (12 atoms, 20 k-points, spin-polarised): 3 s on 16 vCPUs (Intel Xeon).", "PBEsol+U search for the lowest filling of the orbitals (12 atoms, 20 k-points, spin-polarised, light settings): 67 s on 4 vCPUs (Intel Xeon).", "HSE06 single point with band energies (12 atoms, 48 k-points, bands at 4 k-points, spin-polarised): 6.0 min on 16 vCPUs (Intel Xeon).", "r²SCAN+U+rVV10 single point with independent-particle optics, 2 runs (12 atoms, 400 k-points, spin-polarised): 78 s (1 k-point for the optics, 36 empty bands) and 9.1 min (54 empty bands, k·p interpolation between the k-points) on 16 vCPUs (Intel Xeon).", "Together these used 5.1 vCPU-hours."]}}